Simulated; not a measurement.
{"formula": "Y8Ge3Te4Se", "space_group": "R-3m", "property": "relaxed structure and formation energy", "method": {"name": "r²SCAN+rVV10", "program": "dft"}, "notes": ["A learned potential took the relaxation's first steps, and DFT finished it. No distortion of lower symmetry was looked for, except any that an order of spins or orbitals brings, so the crystal may be unstable against one.", "The values with spin–orbit coupling rest on a further run, with no atom moved. All the others leave it out.", "The hull is built from a list of measured and predicted phases of these elements, in the same method. Most of those were relaxed by a learned potential and then loosely by DFT, which in a few left the potential's cell as it was.", "In our tests the cohesive energies of 22 transition metals missed by 0.4 eV per atom on average, and a compound carries its elements' errors in proportion.", "The states at the Fermi level are averaged over about 0.1 eV.", "A label such as Y1 counts that element's sites, in the structure's order.", "The formation energy is relative to hcp Y (ferromagnetic in r²SCAN+rVV10, unlike the real metal; the moments lower that metal by about 40 meV per Y atom), diamond Ge, trigonal Te and trigonal Se.", "Our list of phases has no other structure of this formula, so none was compared."], "structure": {"cell": {"a": 8.429, "c": 21.133}, "sites": [["Y", "6c", 0, 0, 0.2401], ["Y", "18h", 0.1625, 0.8375, 0.0932], ["Ge", "9d", 0.5, 0, 0.5], ["Te", "3a", 0, 0, 0], ["Te", "9e", 0.5, 0, 0], ["Se", "3b", 0, 0, 0.5]], "relaxed_in": "r²SCAN+rVV10", "before_relaxation": {"source": "a calculated one from the Alexandria database", "space_group": "R-3m", "cell": {"a": 8.478, "c": 21.217}, "sites": [["Y", "6c", 0, 0, 0.2403], ["Y", "18h", 0.1626, 0.8374, 0.093], ["Ge", "9d", 0.5, 0, 0.5], ["Te", "3a", 0, 0, 0], ["Te", "9e", 0.5, 0, 0], ["Se", "3b", 0, 0, 0.5]]}}, "values": {"formation_energy_eV_per_atom": -1.569, "energy_above_hull_meV_per_atom": 0, "cohesive_energy_eV_per_atom": 5.3, "band_gap_eV": 0.0, "states_at_fermi_level_per_eV_per_atom": 0.26, "unenhanced_sommerfeld_coefficient_mJ_per_K2_per_mol_of_atoms": 0.61, "density_g_per_cm3": 5.82, "volume_Å3_per_atom": 27.09, "magnetic_order": "none", "formation_energy_with_spin_orbit_eV_per_atom": -1.565, "band_gap_with_spin_orbit_eV": 0.0, "states_at_fermi_level_with_spin_orbit_per_eV_per_atom": 0.26, "dimensions_of_bonding": 3, "is_polar": false, "nearest_neighbours_Å": {"Y–Ge": 2.86, "Y–Se": 2.94, "Y–Te": 3.08}, "neighbours": {"Y1": "3 Ge at 2.89 Å and 3 Te at 3.13 Å", "Y2": "2 Ge at 2.86 Å, 1 Se at 2.94 Å and 3 Te (1 at 3.08 and 2 at 3.16 Å)", "Ge": "6 Y (4 at 2.86 and 2 at 2.89 Å) [octahedron, angles 86 to 94°]", "Te1": "6 Y at 3.08 Å [TeY₆ octahedron, angles 84 to 96°]", "Te2": "6 Y (2 at 3.13 and 4 at 3.16 Å) [TeY₆ octahedron, angles 84 to 96°]", "Se": "6 Y at 2.94 Å [SeY₆ octahedron, angles 85 to 95°]"}, "shortest_distances_of_other_pairs_Å": {"Y–Y": 3.91}, "lowest_mixture_of_other_formulas": [{"formula": "Y3GeTe2", "space_group": "C2/m", "share_of_atoms": 0.562, "formation_energy_eV_per_atom": -1.526, "structure_is_by_analogy": true}, {"formula": "Y2GeTe", "space_group": "R-3m", "share_of_atoms": 0.25, "formation_energy_eV_per_atom": -1.43, "structure_is_from": "Alexandria"}, {"formula": "Y3GeSe2", "space_group": "Immm", "share_of_atoms": 0.188, "formation_energy_eV_per_atom": -1.843, "structure_is_from": "OQMD"}], "energy_above_that_mixture_meV_per_atom": -8}, "notes_on_the_results": {"notes": ["Through its 3 Te, Y1 shares edges with 3 Y, and corners with 9 Y (Y–Te–Y 84 to 180°). Through its 3 Te and 1 Se, Y2 shares edges with 5 Y, and corners with 10 Y (Y–Se/Te–Y 84 to 180°). That count leaves out Ge.", "The relaxed crystal is itself among the listed phases, one from Alexandria.", "No lower state came from starting with parallel spins."], "on_the_method": {"known_error": "On compounds with a large volume per atom in our tests, it missed measured formation enthalpies by 0.06 eV per atom and volumes by 1.7% on average. Its competing phases and elements may have used any of our builds. Put on one zero, their energies agreed within 0.13 meV per atom in nine of ten, but about one magnetic run in fifty ended in another state."}}, "run_times": {"relaxation_and_ground_state": ["The learned potential PET-MAD, first guess at the structure, which DFT may not use (16 atoms): 14 s on 4 vCPUs (Intel Xeon).", "r²SCAN+rVV10 single point, 4 runs (16 atoms): from 13 s (108 k-points, light settings) to 55 s (108 k-points, spin-polarised, light settings) on 4 vCPUs, summing to 2.3 min.", "r²SCAN+rVV10 single point (16 atoms, 108 k-points, spin-polarised, light settings): 12 s on 16 vCPUs (AMD EPYC).", "r²SCAN+rVV10 relaxation (16 atoms, 108 k-points, 5 steps): 4 s on one H100 GPU.", "r²SCAN+rVV10 single point with band energies (16 atoms, 5×5×5 k-mesh, bands at 65 k-points): 32 s on 4 vCPUs (AMD EPYC).", "r²SCAN+rVV10 single point with density of states (16 atoms, 50 k-points, 400-point k-mesh for the density of states): 59 s on 4 vCPUs (Intel Xeon Platinum 8259CL).", "r²SCAN+rVV10+SOC single point with density of states (16 atoms, 50 k-points, 400-point k-mesh for the density of states): 27 s on 16 vCPUs (AMD EPYC).", "Together these used 27 vCPU-minutes and 4 s of an H100."]}}